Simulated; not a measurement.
{"material": "amorphous SiO₂/largely crystalline HfO₂ with an oxide layer of 50% Ba and 50% Ca", "family": "dipole layers between amorphous silica and largely crystalline hafnia", "design": {"dopant": "Ca", "codopant": "Ba", "share": 50}, "added_cations_1e14_per_cm2": {"Ba": 3.63, "Ca": 3.63}, "method": "Learned potentials made this structure. NEP89 quenched the two films, and PET-MAD relaxed them, and then, with every mass set to 25 u, melted the middle of the stack at 5000 K, held it at 3200 K for 4.5 ps, cooled it to 1400 K in 9 ps and then to 100 K, and relaxed it. r²SCAN at 500 eV (PAW, Γ point, dipole correction) then relaxed it for up to 12 steps, towards 0.12 eV/Å. Atoms tagged 0 stayed where the potentials put them, and those tagged 2 moved as one body. The undoped stacks' and crystalline oxides' values were calculated beforehand in the DFT code, with the same PAW files. A threshold shift is the vacuum step of a blank, which is the same stack with a layer of HfO₂, less this stack's.", "check_against_measurements": "This method missed its check: for six elements, differences between mean shifts were 0.32 V off, where 0.25 was allowed and predicting no change gives 0.44. That supports a large change's direction, and not its size. The other quantities are unchecked. No measured shift was compared for Ba. No measured shift was compared for Ca.", "limits": "There is no silicon channel, gate metal or fixed charge, and the layer was put at the interface by hand. The potentials have no explicit long-range electrostatics. PET-MAD's energies favour large dipoles more than r²SCAN's do, so it probably exaggerates differences between layers. The slab's free faces can set its gap. The melt's height is fixed by an assumed volume for each oxide, which the added thickness mostly repeats.", "note": "This is one small glass. Its step scatters from glass to glass by 0.6 to 1.2 V, depending on the layer, so only the mean of many is a prediction. A state's shares are as the DFT code divides it among the atoms, and another division would give other shares.", "zero_of_the_shifts": "The blank only adds HfO₂ to HfO₂, which should shift nothing, yet its vacuum step lies 0.26 ± 0.05 V from that of the stack with no layer, for an unknown cause. So the zero of these shifts is unsure by about that much, and those from the blank were mostly more negative than the measured ones.", "threshold_shift_of_all_cells_V": {"mean": -1.093, "standard_error": 0.077, "cells": 128, "mean_from_the_stack_with_no_layer": -0.828}, "r2SCAN": {"vacuum_step_hafnia_less_silica_eV": -1.428, "slab_gap_eV": 4.072, "highest_filled_state_shares": {"O": 0.94, "Si": 0.05, "Hf": 0.0, "Ca": 0.01, "Ba": 0.0}, "lowest_empty_state_shares": {"O": 0.39, "Si": 0.0, "Hf": 0.61, "Ca": 0.0, "Ba": 0.0}, "threshold_shift_V": -0.19, "largest_force_left_eV_per_angstrom": 0.089, "dopants": {"Ba": {"effective_coordination_number": 6.06, "oxygen_bond_angstrom": 2.756, "share_of_its_oxygens_on_Si": 0.7, "share_of_its_oxygens_on_Hf": 0.39}, "Ca": {"effective_coordination_number": 4.55, "oxygen_bond_angstrom": 2.338, "share_of_its_oxygens_on_Si": 0.5, "share_of_its_oxygens_on_Hf": 0.55}}, "Si_O_Si_bridges": 42, "oxygens_on_one_Si": 12, "O_O_bonds": 0}, "structure_from_the_learned_potentials": {"cell_angstrom": [10.5, 10.5, 29.0], "elements": "O O O O Si O Si O O O O O Si O O Si Si Si O Si Si O O O Si O Si O O Si O O O Si O O O O O Si Si O O Si O O O O O Si Si O O O O O O Si Si O Si O O O Si Si O O Si O O Si O O Hf Hf O O O O O O O O O Hf Hf O Hf O Hf Hf Hf Hf O O Hf O Hf O O O O O O O O Hf Hf O Hf Hf Hf O O O Hf O O O O O O Hf O Hf O O O O O O Hf Hf O O O Hf O O O O Hf Hf Ca O O Ca O O Ba O Ba O O Ba Ba O Ca Ca", "tags": "1011000011011110101110010000111011011111000100010111010000001110010100101121121211222112121112222122121112122222112222212112111112122121111222121111111111111111", "positions_angstrom": [[2.232, 9.004, 12.17], [8.443, 6.073, 7.868], [6.309, 4.615, 12.08], [3.59, 7.071, 11.008], [9.724, 2.888, 8.35], [2.887, 0.908, 8.054], [4.263, 3.494, 7.022], [10.034, 6.24, 5.858], [0.82, 9.437, 10.083], [2.047, 0.943, 14.779], [4.219, 4.968, 6.355], [9.945, 6.666, 10.283], [3.547, 1.772, 9.338], [5.145, 5.342, 9.892], [1.132, 6.575, 12.226], [7.697, 0.242, 5.879], [0.684, 1.381, 13.918], [8.454, 5.959, 6.235], [7.35, 1.142, 11.331], [4.182, 6.284, 14.431], [5.214, 3.94, 13.134], [3.634, 6.554, 8.217], [2.22, 6.694, 6.052], [9.073, 3.25, 11.644], [1.938, 1.7, 6.968], [7.77, 4.581, 5.645], [6.352, 8.117, 6.139], [4.83, 7.526, 5.995], [7.691, 5.632, 10.194], [6.012, 0.307, 10.835], [6.97, 3.202, 9.888], [3.028, 2.708, 6.266], [8.91, 8.819, 9.057], [9.067, 5.684, 9.312], [8.655, 2.882, 7.162], [9.215, 1.86, 9.496], [4.751, 2.518, 12.699], [4.899, 1.089, 15.542], [2.588, 1.864, 10.606], [8.194, 2.379, 10.675], [7.491, 9.409, 8.522], [9.236, 10.458, 5.436], [0.541, 7.594, 7.953], [0.803, 9.628, 11.681], [6.641, 9.567, 5.407], [3.904, 3.24, 8.614], [10.012, 4.357, 8.984], [6.655, 9.625, 9.888], [6.643, 8.289, 7.722], [3.576, 5.891, 9.743], [6.452, 4.609, 10.456], [5.628, 7.011, 14.354], [7.672, 0.173, 7.513], [10.085, 8.664, 12.201], [0.144, 10.117, 7.72], [0.609, 8.67, 5.552], [5.844, 3.1, 6.851], [0.024, 8.908, 8.801], [0.727, 7.261, 6.353], [7.322, 1.73, 5.327], [10.072, 7.006, 11.905], [9.904, 0.704, 14.619], [2.381, 4.962, 10.108], [1.306, 0.767, 5.796], [0.179, 10.134, 6.09], [2.555, 7.385, 12.23], [0.671, 2.4, 7.768], [8.933, 6.434, 12.821], [3.73, 6.478, 6.619], [7.495, 7.1, 5.593], [4.944, 1.063, 9.875], [7.357, 3.101, 6.234], [8.582, 5.359, 16.276], [4.505, 0.053, 18.016], [7.435, 7.126, 23.245], [1.096, 3.406, 19.409], [0.726, 2.911, 13.495], [8.583, 1.876, 23.673], [3.73, 3.06, 16.83], [8.909, 3.627, 21.86], [4.954, 1.988, 20.106], [10.149, 8.791, 20.022], [3.333, 5.372, 23.67], [0.935, 3.623, 21.667], [0.896, 8.875, 23.625], [0.804, 0.13, 19.442], [5.758, 2.82, 16.117], [8.584, 8.874, 23.673], [6.335, 3.51, 19.51], [6.184, 3.628, 21.66], [6.188, 7.261, 19.55], [3.168, 1.086, 16.62], [3.602, 8.654, 18.168], [7.436, 3.626, 23.246], [3.339, 8.879, 23.669], [6.143, 8.877, 23.614], [4.775, 8.878, 22.14], [1.902, 1.491, 18.437], [10.027, 8.876, 22.151], [3.338, 1.876, 23.669], [0.117, 5.38, 19.917], [3.654, 3.626, 21.852], [6.992, 1.676, 18.69], [5.257, 5.406, 19.904], [10.017, 10.362, 17.91], [3.659, 7.126, 21.86], [3.756, 5.814, 15.904], [4.774, 1.878, 22.139], [7.438, 0.125, 23.246], [0.894, 1.877, 23.628], [10.026, 1.877, 22.152], [2.188, 3.624, 23.25], [5.844, 0.266, 19.477], [2.142, 9.058, 19.507], [8.908, 7.129, 21.854], [6.138, 5.377, 23.617], [2.188, 7.126, 23.25], [6.185, 7.124, 21.658], [0.937, 7.129, 21.666], [0.052, 3.732, 17.773], [3.658, 0.129, 21.853], [2.806, 4.221, 19.133], [2.567, 9.516, 16.72], [2.193, 0.126, 23.251], [10.367, 7.232, 17.891], [8.847, 8.704, 18.192], [8.163, 4.051, 19.133], [10.297, 1.832, 20.031], [5.156, 7.25, 17.814], [0.891, 5.38, 23.618], [4.056, 5.067, 13.329], [8.581, 5.379, 23.669], [4.772, 5.376, 22.142], [3.923, 5.112, 17.802], [6.142, 1.879, 23.613], [4.839, 8.809, 20.001], [2.665, 6.78, 18.413], [9.287, 5.319, 18.058], [7.234, 9.225, 19.25], [8.911, 0.126, 21.86], [0.937, 0.125, 21.67], [6.186, 0.125, 21.66], [1.055, 7.225, 19.542], [10.022, 5.379, 22.145], [6.884, 6.77, 16.212], [7.865, 6.808, 18.601], [0.819, 0.56, 12.397], [1.12, 3.495, 11.217], [6.043, 3.972, 14.548], [5.414, 10.077, 12.132], [8.882, 4.034, 14.089], [3.089, 7.324, 13.763], [6.427, 7.508, 11.92], [7.592, 2.129, 15.969], [8.236, 8.7, 16.321], [7.331, 0.075, 14.568], [0.506, 8.869, 15.424], [5.816, 4.255, 17.654], [3.464, 0.817, 12.637], [8.991, 1.988, 17.737]]}, "structure_after_r2SCAN": {"cell_angstrom": [10.5, 10.5, 29.0], "elements": "O O O O Si O Si O O O O O Si O O Si Si Si O Si Si O O O Si O Si O O Si O O O Si O O O O O Si Si O O Si O O O O O Si Si O O O O O O Si Si O Si O O O Si Si O O Si O O Si O O Hf Hf O O O O O O O O O Hf Hf O Hf O Hf Hf Hf Hf O O Hf O Hf O O O O O O O O Hf Hf O Hf Hf Hf O O O Hf O O O O O O Hf O Hf O O O O O O Hf Hf O O O Hf O O O O Hf Hf Ca O O Ca O O Ba O Ba O O Ba Ba O Ca Ca", "tags": "1011000011011110101110010000111011011111000100010111010000001110010100101121121211222112121112222122121112122222112222212112111112122121111222121111111111111111", "positions_angstrom": [[2.164, 9.063, 12.188], [8.443, 6.073, 7.868], [6.359, 4.59, 12.088], [3.489, 7.137, 10.931], [9.724, 2.888, 8.35], [2.887, 0.908, 8.054], [4.263, 3.494, 7.022], [10.034, 6.24, 5.858], [0.869, 9.434, 10.046], [2.142, 1.016, 14.588], [4.219, 4.968, 6.355], [9.909, 6.699, 10.249], [3.549, 1.773, 9.327], [5.107, 5.364, 9.963], [1.029, 6.678, 12.216], [7.697, 0.242, 5.879], [0.707, 1.408, 13.837], [8.454, 5.959, 6.235], [7.354, 1.146, 11.313], [4.132, 6.254, 14.302], [5.234, 3.916, 13.123], [3.634, 6.554, 8.217], [2.22, 6.694, 6.052], [9.075, 3.273, 11.551], [1.938, 1.7, 6.968], [7.77, 4.581, 5.645], [6.352, 8.117, 6.139], [4.83, 7.526, 5.995], [7.669, 5.614, 10.171], [6.01, 0.318, 10.814], [6.934, 3.196, 9.856], [3.028, 2.708, 6.266], [8.912, 8.833, 9.065], [9.05, 5.675, 9.309], [8.655, 2.882, 7.162], [9.189, 1.837, 9.458], [4.822, 2.501, 12.614], [5.013, 1.046, 15.41], [2.598, 1.869, 10.596], [8.171, 2.383, 10.625], [7.491, 9.409, 8.522], [9.236, 10.458, 5.436], [0.541, 7.594, 7.953], [0.77, 9.704, 11.626], [6.641, 9.567, 5.407], [3.904, 3.24, 8.614], [10.012, 4.357, 8.984], [6.653, 9.634, 9.878], [6.643, 8.289, 7.722], [3.536, 5.898, 9.739], [6.432, 4.597, 10.462], [5.574, 6.974, 14.238], [7.672, 0.173, 7.513], [10.013, 8.772, 12.106], [0.144, 10.117, 7.72], [0.609, 8.67, 5.552], [5.844, 3.1, 6.851], [0.024, 8.908, 8.801], [0.727, 7.261, 6.353], [7.322, 1.73, 5.327], [9.98, 7.11, 11.849], [10.021, 0.617, 14.565], [2.342, 4.966, 10.104], [1.306, 0.767, 5.796], [0.179, 10.134, 6.09], [2.474, 7.44, 12.167], [0.671, 2.4, 7.768], [8.815, 6.576, 12.752], [3.73, 6.478, 6.619], [7.495, 7.1, 5.593], [4.945, 1.062, 9.851], [7.357, 3.101, 6.234], [8.63, 5.388, 16.103], [4.481, 0.068, 17.842], [7.529, 7.156, 23.002], [1.141, 3.398, 19.169], [0.668, 2.952, 13.47], [8.677, 1.907, 23.43], [3.833, 3.037, 16.681], [9.003, 3.658, 21.617], [5.108, 2.021, 19.875], [10.204, 8.81, 19.781], [3.426, 5.403, 23.427], [1.029, 3.654, 21.424], [0.99, 8.906, 23.382], [0.843, 0.136, 19.202], [5.936, 2.685, 16.103], [8.678, 8.905, 23.43], [6.369, 3.592, 19.259], [6.277, 3.659, 21.417], [6.241, 7.31, 19.308], [3.232, 1.1, 16.41], [3.645, 8.649, 17.926], [7.529, 3.657, 23.003], [3.432, 8.91, 23.426], [6.236, 8.908, 23.371], [4.868, 8.909, 21.896], [1.935, 1.498, 18.196], [10.12, 8.907, 21.908], [3.432, 1.907, 23.426], [0.168, 5.396, 19.685], [3.748, 3.657, 21.609], [6.784, 1.788, 18.053], [5.334, 5.441, 19.685], [10.048, 10.373, 17.678], [3.753, 7.157, 21.617], [3.615, 5.817, 15.75], [4.868, 1.909, 21.896], [7.532, 0.156, 23.003], [0.988, 1.908, 23.384], [10.12, 1.908, 21.909], [2.282, 3.655, 23.007], [5.897, 0.3, 19.176], [2.186, 9.075, 19.251], [9.001, 7.16, 21.612], [6.232, 5.408, 23.374], [2.282, 7.157, 23.007], [6.279, 7.155, 21.415], [1.031, 7.16, 21.423], [0.116, 3.745, 17.526], [3.752, 0.16, 21.61], [2.86, 4.195, 18.941], [2.643, 9.495, 16.457], [2.286, 0.156, 23.008], [10.445, 7.23, 17.645], [8.913, 8.698, 17.932], [8.227, 3.962, 18.879], [10.347, 1.84, 19.793], [5.229, 7.295, 17.578], [0.984, 5.411, 23.375], [4.038, 5.03, 13.211], [8.674, 5.41, 23.426], [4.866, 5.406, 21.898], [3.947, 5.071, 17.572], [6.236, 1.91, 23.37], [4.918, 8.865, 19.758], [2.746, 6.772, 18.253], [9.348, 5.316, 17.863], [7.29, 9.299, 18.94], [9.005, 0.157, 21.617], [1.03, 0.156, 21.427], [6.28, 0.156, 21.417], [1.115, 7.24, 19.308], [10.116, 5.41, 21.902], [6.905, 6.738, 16.011], [7.949, 6.817, 18.449], [0.78, 0.664, 12.27], [1.095, 3.463, 11.201], [5.987, 3.974, 14.562], [5.422, 10.075, 12.104], [8.821, 4.093, 13.942], [3.055, 7.318, 13.663], [6.311, 7.496, 11.824], [7.764, 2.157, 15.561], [8.283, 8.66, 16.083], [7.434, 0.039, 14.28], [0.586, 8.756, 15.206], [5.876, 4.368, 17.427], [3.499, 0.831, 12.585], [9.063, 1.976, 17.386]]}, "run_times": ["melt and quench of 2 cells with the learned potential PET-MAD, 64 runs (160 atoms): 1,966 to 6,242 s each on 4 vCPUs (AMD EPYC, Intel Xeon).", "r²SCAN relaxation, 128 runs (160 atoms): 118 to 1,112 s each on 16 vCPUs (AMD EPYC, Intel Xeon).", "HSE06 single point, 4 runs (160 atoms): 519 to 1,405 s each on 16 vCPUs (AMD EPYC, Intel Xeon)."]}